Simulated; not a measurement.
{"formula": "CuGeAsS", "space_group": "R3m", "property": "point defect", "of": {"defect": "Cu on Ge's site"}, "method": {"name": "HSE06 supercell at one k-point, with the atoms held where r²SCAN left them after a search in PBEsol, and corrected for its size", "program": "VASP 6.6.1, with our DFT code for the band gap and the permittivities, and pydefect 0.10.1 for the correction", "known_error": "This sort of defect wasn't checked systematically, but donors' levels deeper than 0.1 eV were 0.3 eV from measured ones on average, and anion vacancies' 0.5 eV; those tests had no host whose gap r²SCAN closes."}, "notes": ["A shallow level's depth isn't the hybrid's own, since the model takes its mass and permittivity from the study in r²SCAN.", "The remaining notes are on the crystal's structure and ground state.", "r²SCAN puts Cu's and Ag's filled d levels too high, so such a compound's gap is typically 0.6 to 1.1 eV too narrow, and can close."], "caution": "Some of these results are doubtful; see the notes after them.", "structure": {"cell": {"a": 3.843, "c": 18.811}, "sites": [["Cu", "3a", 0, 0, 0], ["Ge", "3a", 0, 0, 0.4823], ["As", "3a", 0, 0, 0.8728], ["S", "3a", 0, 0, 0.3642]], "relaxed_in": "r²SCAN", "starting_structure": "a calculated one from the Alexandria database"}, "values": {"host_band_gap_eV": 0.39, "stable_charges": [0, -1], "further_charges_may_be_stable": true, "transition_levels": [{"charges": "0/-1", "above_valence_band_eV": 0.07, "below_conduction_band_eV": 0.32, "kind": "shallow acceptor"}]}, "ground_state": {"method": "r²SCAN", "program": "our DFT code", "energy_above_hull_meV_per_atom": 0, "magnetic_order": "none"}, "notes_on_the_results": {"notes": ["Charges from −1 to −3 were calculated, in a supercell of 48 atoms whose images lie 10.2 Å apart. There, at one mean-value k-point, away from Γ, VASP relaxed seven defect structures with PBEsol, and then, with r²SCAN, the best at each charge that the defect held. A relaxation stops, often at its first step in the second functional, once it is predicted to gain under 4 meV more in the first or 8 meV in the second, and that gain is counted. One that runs out of steps may have up to 50 meV left. The size correction (after Kumagai and Oba) uses a static permittivity of 11.7 to 11.8 by axis, from our DFT code's perturbation theory with r²SCAN. That functional gives this crystal next to no gap, so the permittivity is a rough one, from a coarse k-mesh that avoids the points of high symmetry, and with the response to a field in HSE06.", "VASP then ran HSE06 on three of the defect's structures and on the perfect cell, with the atoms held. Those are the states that were stable in r²SCAN or might become so, and the hybrid hasn't tested any other charge. The valence-band top is the perfect cell's highest level, moved by r²SCAN's step from its k-point to the true top, and the gap of 0.4 eV is HSE06's by our DFT code.", "As the Fermi level rises through the gap, the defect's charge goes from 0 to −1. (0/−1) is shallow: no supercell had that charge, and a hydrogen-like model with a calculated band mass of 0.77 free-electron masses binds it by roughly 0.075 eV. No positive state was found to be stable in the gap.", "Counting from the valence-band top, the study from r²SCAN's energies, in the same gap, has (0/−1) shallow, about 0.075 eV from the valence-band top by a hydrogen-like model; (−1/−2) at 0.20 eV.", "At a charge of −1, it has 1 S at 2.19 Å and 3 As at 2.36 to 2.39 Å, where Ge had 1 S at 2.22 Å and 3 As at 2.47 Å.", "At a charge of −1 a carrier has a wide orbital, which in so small a cell gains up to 0.14 eV too much by exchange with itself, so it may be bound that much less.", "Where Cu has a partly filled d or f shell, its levels are less sure, since its structures and spins are r²SCAN's, and a hybrid too can misplace such a shell. No run was made at a charge of 0, so a deeper state there isn't ruled out. No run was made at a positive charge, since the search stops where PBEsol shows no level of the defect's own for more holes, so such a state isn't ruled out.", "With so narrow a gap in r²SCAN the bands are far from parabolic, so the band mass is rough, and so is a shallow level's depth. Only the nearest neighbours are listed, so longer bonds may be left out.", "The closed shell at a charge of −3 didn't come out stable, but may be, since in r²SCAN the size correction and the valence-band top's move to HSE06's come to over two thirds of its level's height.", "In r²SCAN the crystal's bands meet or nearly do, so its step to the valence-band top is rough."]}, "run_times": {"this_property": ["Our DFT code, r²SCAN single point, 2 runs (4 atoms): 3 s (108 k-points) and 12 s (2,916 k-points) on 4 vCPUs (AMD EPYC).", "Our DFT code, HSE06 single point with band energies, 3 runs (4 atoms, 196 k-points): from 29 s to 47 s (both of those: bands at 3 k-points) on 16 vCPUs (AMD EPYC), summing to 1.9 min.", "Our DFT code, HSE06 single point (4 atoms, 196 k-points): 29 s on 16 vCPUs (AMD EPYC).", "Our DFT code, r²SCAN single point with band energies (4 atoms, 256 k-points, bands at 4 k-points): 7 s on 4 vCPUs (AMD EPYC).", "Our DFT code, r²SCAN DFPT permittivity and Born charges with their ground state, stopped by an error (4 atoms, 108 k-points): 6 s on 16 vCPUs (AMD EPYC).", "Our DFT code, HSE06 DFPT permittivity and Born charges with their ground state (4 atoms, 108 k-points): 8.4 min on 16 vCPUs (AMD EPYC).", "Our DFT code, r²SCAN DFPT Γ-point phonons with their ground state (4 atoms, 108 k-points): 3.8 min on 4 vCPUs (AMD EPYC).", "pydefect, finite-size charge corrections, 13 runs: 1 to 3 s each on 4 vCPUs, summing to 26 s.", "Its runs, timed or not, include those on the perfect crystal, and the semilocal search for the defect's structures."]}}